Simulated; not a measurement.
{"formula": "BaMn2As2", "space_group": "I4/mmm", "property": "surface energy and band edges", "of": {"face": "(0 0 1)", "termination": "half a plane of Ba, with As at 1.90 Å beneath it as cut"}, "method": {"name": "r²SCAN on a slab, with HSE06 for the band edges that are marked so", "program": "dft", "known_error": "Magnets with a gap are untested, and on ten faces of other crystals ionisation energies were on average 0.8 eV too low in r²SCAN and 0.4 eV off in HSE06, and up to 1.7 and 1.1 too low."}, "notes": ["The slab was started in the crystal's magnetic order, and no other was tried at the face.", "The moments are sizes, for each element's outermost atoms, however deep those lie. Each is within a sphere whose radius is about 0.4 of its atom's shortest bond, so a change in that bond at the face changes the value by that alone.", "The cut leaves half of one plane on each side, and a face that ends in a whole plane can have very different values.", "The cut breaks 23.1 Ba–As (3.50 Å) bonds per nm², for the two new faces together.", "The slab's atoms weren't shaken in DFT, so any distortion that orders the orbitals at the face may have been missed. In our tests with a U on six faces whose ions have a choice of orbitals, shaking lowered two surface energies, by 12 and 23%.", "The slab is bare and stoichiometric. A learned potential (PET-OMat) chose its cut and starting positions, from which r²SCAN relaxed it, with its middle held. A reconstruction may have been missed.", "The remaining notes are on the crystal's structure and ground state.", "r²SCAN can choose the wrong magnetic order, or give one to a crystal that really has none."], "caution": "Some of these results are doubtful; see the notes after them.", "structure": {"cell": {"a": 4.162, "c": 13.491}, "sites": [["Ba", "2a", 0, 0, 0], ["Mn", "4d", 0, 0.5, 0.25], ["As", "4e", 0, 0, 0.3593]], "relaxed_in": "r²SCAN", "starting_structure": "a calculated one from the Materials Project", "slab": {"atoms": 30, "thickness_A": 20.2, "surface_cell": {"a": 5.89, "b": 5.89, "gamma": 90.0}}}, "values": {"surface_energy_J_per_m2": 0.63, "ionisation_energy_eV": 1.36, "electron_affinity_eV": 0.78, "ionisation_energy_hse06_eV": 1.69, "electron_affinity_hse06_eV": 0.64, "gap_at_face_eV": 0.59, "tensile_surface_stress_averaged_over_directions_N_per_m": -0.1, "outer_atoms_move_out_from_slab_middle_A": {"Ba": -0.55}, "moment_within_spheres_of_topmost_atoms_μB": {"Mn": 3.93}, "their_moment_within_spheres_in_the_crystal_μB": {"Mn": 3.94}}, "ground_state": {"method": "r²SCAN", "program": "dft", "energy_above_hull_meV_per_atom": 0, "magnetic_order": "antiferromagnetic"}, "notes_on_the_results": {"notes": ["The ionisation energy lies outside the usual range, so it may be wrong.", "The remaining notes are on the crystal's structure and ground state.", "Without a U, the gap in r²SCAN of a compound with moments on an open d shell can be several times too narrow."]}, "run_times": {"this_property": ["The learned potential PET-OMat, first guess at the structure, which DFT may not use (5 atoms): 11 s on 4 vCPUs (AMD EPYC).", "The learned potential PET-OMat, screening and relaxations of candidate slabs, 3 runs (at most 96 atoms): from 32 s (1 face) to 1.8 min (12 faces) on 16 vCPUs, summing to 3.0 min.", "r²SCAN relaxation in a fixed cell, 8 runs (spin-polarised, cell with vacuum): from 36 s (20 atoms, 16 k-points, 5 steps) to 2.7 min (60 atoms, 9 k-points, 4 steps) on 16 vCPUs (AMD EPYC), summing to 11 min.", "r²SCAN single point, 6 runs (spin-polarised): from 27 s (10 atoms, 5×5×5 k-mesh) to 58 s (20 atoms, 8 k-points, cell with vacuum) on 4 vCPUs (AMD EPYC), summing to 4.0 min.", "r²SCAN single point, 10 runs (spin-polarised): from 19 s (10 atoms, 144 k-points) to 3.0 min (60 atoms, 16 k-points, cell with vacuum) on 16 vCPUs (AMD EPYC), summing to 10 min.", "r²SCAN single point with band energies, 4 runs (spin-polarised, cell with vacuum): from 80 s (30 atoms, 25 k-points, bands at 28 k-points) to 6.1 min (60 atoms, 16 k-points, bands at 20 k-points) on 16 vCPUs (AMD EPYC), summing to 12 min.", "r²SCAN single point with band energies, 2 runs (5 atoms, bands at 1 k-point, spin-polarised): 12 s (75 k-points) and 15 s (147 k-points) on 4 vCPUs (AMD EPYC).", "HSE06 single point with band energies, 2 runs (5 atoms, 75 k-points, bands at 2 k-points, spin-polarised): 31 s each on 16 vCPUs (AMD EPYC).", "HSE06 single point, 4 runs (spin-polarised): from 39 s (5 atoms, 75 k-points) to 39 min (20 atoms, 16 k-points, cell with vacuum) on 16 vCPUs (AMD EPYC), summing to 92 min.", "HSE06 single point (40 atoms, 6 k-points, spin-polarised, cell with vacuum): 59 min on 32 vCPUs (AMD EPYC).", "Together these used 66 vCPU-hours.", "These runs were for 4 cuts of its faces together."]}}